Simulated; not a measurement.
{"what": "Modifying a surface, as before an etch: O replaced by 2 Br, on bare amorphous Al₂O₃", "coverage": "6 exchanges in the cell, which is 5.4 per nm²", "series": "The coverage changes, through 1, 3 and 6 in the cell.", "method": "Plane-wave PAW DFT in our DFT code, with a smooth cutoff centred on 570 eV, a Γ-centred 2×2 mesh, a dipole correction, and Gaussian smearing of 0.02 eV, extrapolated to zero. Slabs and gases were relaxed in r²SCAN+rVV10. RPBE, rev-vdW-DF2 and HSE06 are single points on the r²SCAN+rVV10 structures and lattice, and of those only rev-vdW-DF2 has dispersion. The cell keeps the untreated lattice, so a modified layer can be strained. Energies have no zero-point, thermal or spin–orbit terms, and none is a barrier. Each slab's energy had a search for lower electronic states, spin-polarised ones included (a lighter one in HSE06). Each gas is the lowest of a few shapes, in each functional's own lowest spin, which needn't be the measured ground state.", "starting_surface": "Al₃₆H₆O₅₇, over 110.9 Å². The slab was cut from a glass that the learned potential PET-MAD-S 1.6 quenched from the melt, and that r²SCAN+rVV10 relaxed to zero stress. Its lower part is held, and carries three split water molecules. That potential placed the water, and annealed the slab, and r²SCAN+rVV10 then chose among several forms. This is one patch of 1.1 nm² of one glass, whose sites differ from each other and from other patches'.", "search": "Basin hopping with short anneals, on the learned potentials PET-MAD-XS and PET-MAD-S (1.6), which have no spin, tried 12,491 structures, with the added atoms on the surface, in its bonds and beneath it. From the lowest, 200 more were tried on another learned potential. The lowest structures with other added elements were also tried here, first on a learned potential. The surface's own atoms could move, but none was added or lost beyond the exchange, which fixes only the net composition. A structure didn't count if a molecule had come off, if two like added atoms had bonded, if one lay among the held atoms, or if it stood over 6 Å above the starting top. DFT calculated 20 of them and relaxed 14, with PET-MAD-S choosing the optimiser's steps. The lowest in this cell needn't be the real surface's form, nor one that it can reach.", "known_errors": "This surface's values haven't been checked against measurements. On elemental metals, r²SCAN+rVV10 overbound 14 measured adatoms by a mean 12% of their bonds (0.41 eV), and RPBE erred by 5%. Against nine measured enthalpies of reactions among main-group gases, the bare electronic energies were off by a mean 2% (0.16 eV) in r²SCAN+rVV10, 8% in RPBE, 5% in rev-vdW-DF2 and 2% in HSE06. Against four of tungsten's fluorides, which also lack spin–orbit coupling, r²SCAN+rVV10 overbound by a mean 7% (0.9 eV). Removal energies haven't been checked against measurements, and aren't etch rates. They can jump by several eV between coverages, with how well the hole heals. Of about 1,600 whose remaining atoms another calculation also reached, a fifth were over 10% lower with the rest in its lowest known form. RPBE's removal energies can be far below the others'. In one test each on Si, TiN and HfO₂, relaxing the slabs in RPBE at its own volume raised them by 1, 5 and 19% (up to 0.65 eV), which closed under a fifth of that difference. A second search, twice as hard and from another seed, ended over 0.05 eV a cell above or below the first in 3 of 78 plain overlayers, and in 33 of 76 rebuilt layers. Those 33 differed by a median 3% of the mean reaction energy (0.04 eV), and four by over 10%. On the same structures and one k-point, VASP differed from our DFT code by a mean 0.7% in both 173 reaction energies (0.01 eV) and 100 removal energies (0.03 eV). Lower structures can still have been missed. A rebuilt layer's shift of levels depends on the structure that its search ended in, which all the methods share. In 76 such layers a second search moved it by a mean 22% (0.24 eV) in r²SCAN+rVV10, and by up to 2 eV, with a change of sign. It moved 78 plain overlayers' shifts by a mean 4%, and seven of those by 0.05 to 0.5 eV.", "doubts": ["Some of these results are doubtful; see the notes after them."], "lowest_structure_in_r²SCAN+rVV10": "Back bonds broken in the cell, besides those of the atoms that were exchanged: 12. Added atoms that lie beneath a neighbour: 2. Atoms other than H, N, O, S and halogens that lie over 1.2 Å from the starting places that they best match: 9 Al (up to 5.0 Å; 3 lifted by over 1.5 Å, and at most 5.0). With so many moved, another matching of the atoms could give far fewer broken and new bonds. New bonds among the surface's own atoms: 16 Al–O.", "reaction_energies_eV (negative is downhill)": [{"reaction": "O(surface) + 2 HBr(g) → 2 Br(surface) + H₂O(g)", "mean_from_the_starting_surface": {"r²SCAN+rVV10": -0.71, "RPBE": -0.42, "rev-vdW-DF2": -0.65, "HSE06": -0.55}, "methods_on_its_sign": "they agree", "mean_from_3_to_6_in_the_cell": {"r²SCAN+rVV10": 0.04, "RPBE": 0.02, "rev-vdW-DF2": -0.01, "HSE06": 0.09}}, {"reaction": "O(surface) + Br₂(g) → 2 Br(surface) + 1/2 O₂(g)", "mean_from_the_starting_surface": {"r²SCAN+rVV10": 0.73, "RPBE": 0.99, "rev-vdW-DF2": 0.89, "HSE06": 0.98}, "methods_on_its_sign": "they agree"}], "taking_off_an_atom": {"about": "The energy to take one atom of the surface into the gas, alone or with ligands from within 5 Å. PET-MAD-S ranked up to 12 unlike atoms that have enough within that reach, mostly with only their own and the nearest others, and DFT relaxed what the easiest of those left behind. That had no further search, so each value is an upper bound on its reaction's energy in this cell. A lone atom was taken from a modified site. Bonds and moves are net changes, since a like atom can drop into the hole. Only these products were tried.", "from_this_surface": [{"leaves_as": "AlBr₃(g)", "its_unpaired_electrons_in_r²SCAN+rVV10": 0, "energy_eV": {"r²SCAN+rVV10": 1.26, "RPBE": 0.15, "rev-vdW-DF2": 1.11, "HSE06": 0.62}, "methods_on_the_sign": "they agree", "bonds_cut": {"Al–Br": 2}, "net_bonds_gained_by_the_rest": {"Al–Br": -1}, "its_ligands": "It had 3 of its 3 ligands already.", "atoms_tried": 5, "largest_move_of_the_rest_Å": 1.69}]}, "the_modified_layer": {"about": "All in r²SCAN+rVV10, as means over each group. For the surface's own atoms, two numbers are the values before and after the modification. Bonds are judged by distance. A back bond joins two of the starting surface's atoms, other than H and terminal groups, and counts as broken once it's 25% longer or another atom has gone into it. ICOHP (more negative for a stronger covalent bond, and not a bond energy) and the bond order ICOBI come from our DFT code's own, still provisional projection, and compare only between bonds of the same elements. Bader's charges are left out where their basins are in doubt. Löwdin's depend on the projection, and show only trends.", "added_atoms": [{"atoms": "5 Br, bonded to 1 Al", "height_over_those_Å": 1.01, "Bader_charge_e": -0.79, "Löwdin_charge_e": -0.23, "Br–Al": {"length_Å": 2.251, "ICOHP_eV": -6.86, "ICOBI": 0.95}}, {"atoms": "5 Br, bonded to 2 Al", "height_over_those_Å": 1.2, "Bader_charge_e": -0.8, "Löwdin_charge_e": -0.09, "Br–Al": {"length_Å": 2.497, "range_Å": [2.34, 2.81], "ICOHP_eV": -4.28, "ICOBI": 0.56}}, {"atoms": "2 Br, bonded to 2 Al, with at least one of those over 0.6 Å above it", "height_over_those_Å": -0.26, "Bader_charge_e": -0.8, "Löwdin_charge_e": -0.15, "Br–Al": {"length_Å": 2.531, "range_Å": [2.41, 2.69], "ICOHP_eV": -3.76, "ICOBI": 0.49}}], "lowest_and_highest_added_atom_over_the_starting_top_Å": [-2.65, 4.33], "mean_distance_to_the_nearest_like_added_atom_Å": {"Br": 3.71}, "the_surface's_atoms": [{"atoms": "5 Al, bonded to 1 Br of the added atoms", "rise_Å": 0.01, "Bader_charge_e": [2.58, 2.56], "change_of_Löwdin_charge_e": -0.16, "back_bonds_an_atom": {"before": 4.6, "kept": 2.8, "broken": 1.0, "lost_in_the_exchange": 0.8, "new": {"O": 1.4}}, "kept_back_bonds": {"to": "O", "length_Å": [1.822, 1.895], "ICOHP_eV": [-5.68, -4.76], "ICOBI": [0.515, 0.433]}}, {"atoms": "1 lifted Al, bonded to 1 Br of the added atoms", "rise_Å": 1.67, "Bader_charge_e": [2.57, 2.54], "change_of_Löwdin_charge_e": -0.22, "back_bonds_an_atom": {"before": 4.0, "kept": 2.0, "broken": 1.0, "lost_in_the_exchange": 1.0, "new": {"O": 1.0}}, "kept_back_bonds": {"to": "O", "length_Å": [1.767, 1.805], "ICOHP_eV": [-5.91, -5.56], "ICOBI": [0.538, 0.524]}}, {"atoms": "1 Al, bonded to 2 Br of the added atoms", "rise_Å": 1.05, "Bader_charge_e": [2.58, 2.52], "change_of_Löwdin_charge_e": -0.24, "back_bonds_an_atom": {"before": 4.0, "kept": 1.0, "broken": 1.0, "lost_in_the_exchange": 2.0, "new": {"O": 2.0}}, "kept_back_bonds": {"to": "O", "length_Å": [1.726, 1.845], "ICOHP_eV": [-7.02, -5.12], "ICOBI": [0.684, 0.52]}}, {"atoms": "1 lifted Al, bonded to 3 Br of the added atoms", "rise_Å": 3.0, "Bader_charge_e": [2.57, 2.43], "change_of_Löwdin_charge_e": -0.5, "back_bonds_an_atom": {"before": 4.0, "kept": 0.0, "broken": 1.0, "lost_in_the_exchange": 3.0, "new": {"O": 1.0}}}, {"atoms": "1 Al, bonded to 4 Br of the added atoms", "rise_Å": 0.89, "Bader_charge_e": [2.54, 2.49], "change_of_Löwdin_charge_e": -0.51, "back_bonds_an_atom": {"before": 3.0, "kept": 2.0, "lost_in_the_exchange": 1.0}, "kept_back_bonds": {"to": "O", "length_Å": [1.715, 1.829], "ICOHP_eV": [-6.76, -4.95], "ICOBI": [0.717, 0.46]}}, {"atoms": "1 lifted Al, bonded to 4 Br of the added atoms", "rise_Å": 4.95, "Bader_charge_e": [2.57, 2.38], "change_of_Löwdin_charge_e": -0.63, "back_bonds_an_atom": {"before": 4.0, "kept": 0.0, "broken": 2.0, "lost_in_the_exchange": 2.0}}], "broken_back_bonds_in_the_cell": 12}, "levels_eV": {"about": "The edges are the highest filled and lowest empty levels on the mesh, from the vacuum over the top face. The whole slab's are often states of its untreated back, so the upper half's take only levels with a third or more of their weight above about the starting slab's middle, and can jump by 1 eV or more as a level crosses that share. They are a thin slab's, which may be surface states, and aren't the bulk's ionisation energy or electron affinity.", "edges": {"r²SCAN+rVV10": {"before": {"whole_slab": [-7.21, -2.87], "upper_half": [-7.21, -2.87]}, "after": {"whole_slab": [-7.63, -4.08], "upper_half": [-7.63, -3.24]}}, "HSE06": {"before": {"whole_slab": [-8.04, -2.64], "upper_half": [-8.04, -2.64]}, "after": {"whole_slab": [-8.15, -3.88], "upper_half": [-8.15, -3.16]}}}, "rise_of_the_vacuum_level_over_the_held_atoms'_potential": {"r²SCAN+rVV10": 1.39, "RPBE": 1.36, "rev-vdW-DF2": 1.26, "HSE06": 1.41}}, "other_structures": {"others_that_r²SCAN+rVV10_relaxed_to_within_0.01_to_0.2_eV_a_cell": 1, "some_with_other_sites_or_bonds (which needn't be the next lowest)": [{"r²SCAN+rVV10_energy_above_this_one_eV_a_cell": 0.22, "added_atoms": "6 Br bonded to 2 Al; 4 Br bonded to 1 Al; 1 Br bonded to 1 Al, with at least one of those over 0.6 Å above it; 1 Br bonded to 2 Al, with at least one of those over 0.6 Å above it. Broken bonds of the surface's own: 9. New ones: 12."}]}, "structure": {"about": "Relaxed in r²SCAN+rVV10, in Cartesian Å, and without its 42 deepest atoms.", "cell": [[10.363, 0.0, 0.0], [-0.074, 10.699, 0.0], [0.0, 0.0, 30.0]], "added": ["Br 3.13 6.08 16.43", "Br 0.90 2.92 16.17", "Br 10.03 6.30 14.89", "Br 6.13 5.93 14.10", "Br 4.80 1.95 14.07", "Br 4.17 8.84 13.69", "Br 7.65 9.96 13.27", "Br 2.08 4.64 13.00", "Br 8.94 3.49 12.96", "Br 1.51 0.83 12.66", "Br 1.03 7.97 11.84", "Br 4.20 2.83 9.44"], "others": ["Al 1.57 4.89 15.34", "Al 3.73 0.39 12.83", "Al 10.18 5.66 12.48", "Al 6.99 6.20 12.04", "O 8.71 6.60 11.97", "Al 5.66 9.19 11.81", "O 4.53 10.59 11.37", "Al 7.87 0.39 11.22", "O 6.29 7.63 11.15", "O 6.62 1.67 11.12", "O 6.80 4.75 11.01", "Al 7.63 3.11 10.95", "O 9.09 1.47 10.69", "O 0.05 5.42 10.68", "O 6.68 9.92 10.42", "Al 9.57 7.04 10.40", "Al 5.47 0.77 9.97", "O 8.99 8.78 9.94", "Al 7.24 8.30 9.69", "Al 0.16 1.54 9.65", "O 1.10 2.96 9.57", "O 1.08 0.04 9.45", "Al 0.96 4.63 9.44", "O 8.04 6.48 9.29", "Al 6.84 5.03 9.24", "O 7.69 3.42 9.14", "Al 0.14 9.16 8.95", "O 2.06 8.64 8.84", "O 2.36 5.54 8.66", "O 4.33 10.47 8.65", "O 0.05 7.21 8.62", "Al 2.56 10.28 8.60", "O 5.34 5.68 8.59", "O 6.70 0.80 8.50", "O 6.33 8.42 8.12", "O 9.61 1.37 8.11", "Al 7.96 1.96 8.11", "Al 1.82 7.12 8.09", "O 10.20 4.74 7.94", "Al 9.03 6.11 7.77", "Al 5.83 10.15 7.69", "Al 4.01 4.95 7.60", "O 9.97 9.60 7.25", "Al 5.88 6.84 7.18", "O 7.27 5.50 7.12", "O 1.94 10.63 6.96", "Al 0.95 4.02 6.78", "Al 0.23 0.58 6.74", "O 4.10 6.63 6.67", "O 2.73 4.05 6.62", "O 7.60 2.53 6.50"]}, "notes_on_the_results": {"doubts": ["An added atom is bonded to a held one, so the slab is thin for this layer."]}, "run_times": ["r²SCAN+rVV10 relaxation of the starting surface in our DFT code, with other functionals' single points (99 atoms): 1,185 s on 16 vCPUs (Intel Xeon).", "r²SCAN+rVV10 relaxations of a gas in our DFT code, with other functionals' single points, 5 runs (2 to 4 atoms): 55 to 800 s each on 8 vCPUs (AMD EPYC).", "relaxations with the treatment undone, on the learned potential PET-MAD-S (1.6): 115 s on 16 vCPUs (AMD EPYC).", "HSE06 single points in our DFT code, from r²SCAN+rVV10's states (99 atoms): 407 s on 32 vCPUs (Intel Xeon).", "basin hopping on the learned potentials PET-MAD-XS and PET-MAD-S (1.6), 2 runs (105 atoms): 2,630 to 3,858 s each on 16 vCPUs (AMD EPYC, Intel Xeon).", "random changes to structures, with no calculation: 9 s on 4 vCPUs (AMD EPYC).", "relaxations with a learned potential, and not DFT, 3 runs (105 atoms): 2 to 10 s each on one shared H100.", "r²SCAN+rVV10 relaxations of a coverage's candidates in our DFT code, with other functionals' single points (105 atoms): 1,428 s on 16 vCPUs (AMD EPYC).", "r²SCAN+rVV10 relaxations of the surfaces that products leave behind, in our DFT code, with other functionals' single points (101 atoms): 533 s on 16 vCPUs (AMD EPYC 9755).", "HSE06 single points in our DFT code, from r²SCAN+rVV10's states (105 atoms): 53 s on one H100."]}